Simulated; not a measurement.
{"formula": "K5Ti3F14", "space_group": "P4/mnc", "property": "Bader charges", "method": {"name": "r²SCAN+U (U = 1.4 eV on Ti), with Bader's analysis of the density", "program": "our DFT code", "known_error": "In our tests on over 100 crystals, our DFT code's and VASP's mean charges of an element differed by 0.01 e in the median, and by about 0.3 e at most, in perchlorates, where our DFT code's match a calculation with all the electrons."}, "notes": ["A Bader charge is not an oxidation state: in a salt it's usually smaller, and in an alloy it also counts how the atoms share the space.", "Our own script averages the atoms' charges, and gives any maximum of the density on a bond between two like atoms of a non-metal or metalloid to those atoms.", "The remaining notes are on the crystal's structure and ground state.", "In our tests on five chlorides and bromides, the gap in r²SCAN with a U was up to 1.5 eV too narrow. We have tested no fluoride, whose gap may be several eV too narrow.", "r²SCAN+U can choose the wrong magnetic order, or give one to a crystal that really has none.", "A U can give moments to a compound with one d electron that really has none, as it does the metal SrVO₃, and VO₂, whose ions really pair."], "caution": "The crystal's structure or ground state is in some doubt; see the notes after the results.", "structure": {"cell": {"a": 7.744, "c": 11.601}, "sites": [["K", "2a", 0, 0, 0], ["K", "8g", 0.2143, 0.7143, 0.25], ["Ti", "2b", 0, 0, 0.5], ["Ti", "4c", 0, 0.5, 0], ["F", "4e", 0, 0, 0.3336], ["F", "8h", 0.2514, 0.576, 0], ["F", "16i", 0.0458, 0.3206, 0.1147]], "relaxed_in": "r²SCAN+U (U = 1.4 eV on Ti)", "starting_structure": "a calculated one from the Materials Project"}, "values": {"mean_charges_e": {"K": 0.9, "Ti": 2.21, "F": -0.8}, "mean_basin_volumes_Å3": {"K": 19.6, "Ti": 8.0, "F": 16.1}}, "ground_state": {"method": "r²SCAN+U", "program": "our DFT code", "energy_above_hull_meV_per_atom": 0, "magnetic_order": "ferromagnetic", "kind_of_order_is_decided_in_this_method": false}, "notes_on_the_results": {"notes": ["The remaining notes are on the crystal's structure and ground state.", "The magnetic order is undecided, since the lowest states are too close to rank with confidence."]}, "run_times": {"this_property": ["Our DFT code, r²SCAN+U single point with Bader charges (44 atoms, 64 k-points, spin-polarised): 83 s on 16 vCPUs (AMD EPYC)."]}}